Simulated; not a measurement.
{"formula": "TiMn2", "space_group": "P6_3/mmc", "property": "a calculation that gave no result", "of": "an error bar on a formation energy", "method": {"name": "BEEF-vdW's ensemble, starting from the crystal as relaxed in r²SCAN", "program": "VASP 6.6.1", "settings": {"compare": "elements"}, "in_general": "The crystal, its elements and competing phases are relaxed in BEEF-vdW, which has an ensemble of variants (Wellendorff et al., 2012). All variants are GGAs with the same dispersion, so their spread misses shared errors. Of our 124 nonmagnetic compounds, 65% had a measured enthalpy within one spread. BEEF-vdW's formation enthalpies averaged 0.18 eV per atom too shallow for insulators, 0.12 for carbides, nitrides and borides, and about right for intermetallics. VASP gives the energies, their parts, forces and stresses, and ASE makes the ensemble's members from the parts. Our own scripts step the structures to their minima, take differences between phases, and work out the members' spread and shares."}, "notes": ["Its times may leave out other runs that it had begun."], "structure": {"cell": {"a": 4.985, "c": 7.91}, "sites": [["Ti", "4f", "1/3", "2/3", 0.0695], ["Mn", "2a", 0, 0, 0], ["Mn", "6h", 0.8277, 0.6554, 0.25]], "relaxed_in": "r²SCAN", "starting_structure": "a measured one from the Crystallography Open Database"}, "notes_on_the_results": {"notes": ["It was stopped before it finished."]}, "run_times": {"this_calculation": ["VASP, BEEF-vdW single point (24 atoms, 16 k-points, spin-polarised, light settings): 12 min on 32 vCPUs (AMD EPYC).", "The learned potential PET-OMat, finite-difference Hessian to precondition DFT's relaxation (24 atoms): 11 s on 4 vCPUs (Intel Xeon).", "VASP, BEEF-vdW relaxation, with its SCF unconverged (24 atoms, 60 k-points, spin-polarised): 9.2 h on 32 vCPUs (AMD EPYC).", "VASP, check of an input that wasn't run, unfinished: 2 s on 32 vCPUs (Intel Xeon).", "VASP, BEEF-vdW relaxation, unfinished (24 atoms, 60 k-points, spin-polarised): 10 h on 32 vCPUs (Intel Xeon).", "Together these used 620 vCPU-hours."]}}